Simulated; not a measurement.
{"formula": "Ba(O2)3", "space_group": "C2/c", "property": "Raman spectrum", "method": {"name": "harmonic modes at Γ, from force constants by displacements in r²SCAN", "program": "The DFT code, with our own scripts for the modes and their symmetries", "known_error": "In our tests on 11 magnets with a gap, ten of them with a U, half of 62 measured Raman lines were met within 1.2%, and nine in ten within 3.8%."}, "notes": ["Only a few kinds of bond are examined in naming a mode's motion, so it may also stretch others.", "Scattering by magnons is left out.", "The remaining notes are on the crystal's structure and ground state.", "Where the moments lie on non-metals, the gap in r²SCAN can be far narrower than a hybrid functional's.", "r²SCAN can choose the wrong magnetic order, or give one to a crystal that really has none."], "caution": "The crystal's structure or ground state is in some doubt; see the notes after the results.", "values": {"lines_allowed_by_symmetry": 21, "strongest_line_cm-1": null, "strongest_line_percent_of_area": null, "strongest_line_efficiency_1e-9_per_cm_per_sr": null, "total_efficiency_1e-9_per_cm_per_sr": null, "lines": [{"frequency_cm-1": 50, "symmetry": "Bg", "kinetic_energy_and_motion": "Ba 60%, O 40%"}, {"frequency_cm-1": 69, "symmetry": "Ag", "kinetic_energy_and_motion": "O 98%; shifts O₂ groups"}, {"frequency_cm-1": 71, "symmetry": "Bg", "kinetic_energy_and_motion": "O 64%, Ba 36%"}, {"frequency_cm-1": 95, "symmetry": "Ag", "kinetic_energy_and_motion": "Ba 87%"}, {"frequency_cm-1": 104, "symmetry": "Ag", "kinetic_energy_and_motion": "O 91%; turns O₂ groups"}, {"frequency_cm-1": 105, "symmetry": "Bg", "kinetic_energy_and_motion": "O 99%; shifts O₂ groups"}, {"frequency_cm-1": 132, "symmetry": "Bg", "kinetic_energy_and_motion": "Ba 88%"}, {"frequency_cm-1": 145, "symmetry": "Bg", "kinetic_energy_and_motion": "O 98%"}, {"frequency_cm-1": 146, "symmetry": "Ag", "kinetic_energy_and_motion": "O 100%; turns O₂ groups"}, {"frequency_cm-1": 173, "symmetry": "Bg", "kinetic_energy_and_motion": "O 92%; turns O₂ groups"}, {"frequency_cm-1": 174, "symmetry": "Ag", "kinetic_energy_and_motion": "O 100%; turns O₂ groups"}, {"frequency_cm-1": 194, "symmetry": "Ag", "kinetic_energy_and_motion": "O 100%; shifts O₂ groups"}, {"frequency_cm-1": 201, "symmetry": "Bg", "kinetic_energy_and_motion": "O 97%; shifts O₂ groups"}, {"frequency_cm-1": 279, "symmetry": "Ag", "kinetic_energy_and_motion": "O 100%; turns O₂ groups"}, {"frequency_cm-1": 280, "symmetry": "Bg", "kinetic_energy_and_motion": "O 99%; turns O₂ groups"}, {"frequency_cm-1": 332, "symmetry": "Bg", "kinetic_energy_and_motion": "O 99%; turns O₂ groups"}, {"frequency_cm-1": 338, "symmetry": "Ag", "kinetic_energy_and_motion": "O 99%; turns O₂ groups"}, {"frequency_cm-1": 1181, "symmetry": "Bg", "kinetic_energy_and_motion": "O 100%; stretches O–O"}, {"frequency_cm-1": 1182, "symmetry": "Ag", "kinetic_energy_and_motion": "O 100%; stretches O–O"}, {"frequency_cm-1": 1360, "symmetry": "Bg", "kinetic_energy_and_motion": "O 100%; stretches O–O"}, {"frequency_cm-1": 1389, "symmetry": "Ag", "kinetic_energy_and_motion": "O 100%; stretches O–O"}], "optical_modes_by_where_symmetry_allows_them": {"Raman": "10Ag + 11Bg", "infrared": "9Au + 9Bu"}}, "structure": {"cell": {"a": 9.588, "b": 5.938, "c": 8.003, "beta": 91.53}, "sites": [["Ba", "4e", 0, 0.2201, 0.25], ["O", "8f", 0.0428, 0.4343, 0.9582], ["O", "8f", 0.1602, 0.0599, 0.5329], ["O", "8f", 0.2082, 0.153, 0.6643]], "relaxed_in": "r²SCAN", "starting_structure": "a calculated one from the Materials Project"}, "ground_state": {"method": "r²SCAN", "program": "dft", "energy_above_hull_meV_per_atom": 76, "magnetic_order": "ferromagnetic", "kind_of_order_is_decided_in_this_method": false}, "notes_on_the_results": {"notes": ["The lines' areas aren't calculated. The DFT code gives a magnet's only in a GGA, and in PBEsol without a U this one has no gap, or almost none.", "A separate calculation of its harmonic spectrum, by frozen waves, found no imaginary mode at its own wavevectors.", "The remaining notes are on the crystal's structure and ground state.", "Started from a learned potential's guess instead, DFT relaxes the crystal into another form, with space group Cc and 15.89 Å³ per atom, which is 4 meV per atom lower.", "Another structure of this formula, one from the Materials Project in space group Pbca, lies 5 meV per atom below the crystal."]}, "run_times": {"this_property": ["r²SCAN finite-difference Γ-point phonons with their ground state, 2 runs (14 atoms, spin-polarised): 11 min (180 k-points) and 35 min (726 k-points) on 16 vCPUs (AMD EPYC).", "PBEsol single point (14 atoms, 48 k-points, spin-polarised): 11 s on 4 vCPUs (AMD EPYC).", "Together these used 12 vCPU-hours."]}}